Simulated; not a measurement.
{"formula": "Bi3ScS6", "space_group": "R-3", "property": "large polarons", "method": {"name": "r²SCAN+rVV10, by Fröhlich's model and Feynman's solution of it, from the band masses, the Born charges and the vibrations at Γ, with the response to a field in r²SCAN", "program": "dft", "known_error": "In our tests on six simple semiconductors and halides, the electrons' coupling lay within 20% of the value that follows from measurements in five (listed by Devreese, arXiv:cond-mat/0004497) and was half of it in CuCl (whose measured phonon we took from memory), and holes, edges of d or f bands and compounds of Pb, Bi or Po weren't tested."}, "notes": ["Spin–orbit coupling is left out. Where an edge is made of the levels of Bi, other than s levels, it can change that carrier's mass severalfold, and the other values change with the mass.", "Masses are in electron masses, at the polar phonons' energy from each band edge, and α is the Fröhlich coupling. The model leaves out short-range forces, which can trap a carrier whatever its α.", "Here k is in the reciprocal vectors of the cell that is given.", "The remaining notes are on the crystal's structure and ground state.", "Without spin–orbit coupling, the gap in r²SCAN+rVV10 of a compound of Pb, Bi or Po can be far wider than the real one, as it is in PbTe and Bi₂Te₃.", "With spin–orbit coupling a gap in r²SCAN+rVV10 is usually too narrow, so it needn't be nearer the real one than the gap without."], "structure": {"cell": {"a": 11.742, "c": 13.084}, "sites": [["Bi", "18f", 0.0562, 0.2656, 0.1986], ["Sc", "3a", 0, 0, 0], ["Sc", "3b", 0, 0, 0.5], ["S", "18f", 0.0297, 0.1985, 0.3957], ["S", "18f", 0.0323, 0.1896, 0.8828]], "relaxed_in": "r²SCAN+rVV10", "starting_structure": "a calculated one from the Alexandria database"}, "values": {"electron_frohlich_coupling": 1.15, "electron_polaron_binding_meV": 36, "electron_polaron_mass_m_e": 0.65, "hole_frohlich_coupling": null, "hole_polaron_binding_meV": null, "hole_polaron_mass_m_e": null, "mean_longitudinal_polar_phonon_meV": 31}, "ground_state": {"method": "r²SCAN+rVV10", "program": "dft", "energy_above_hull_meV_per_atom": 62, "magnetic_order": "none"}, "notes_on_the_results": {"notes": ["ε∞ is 9.50 and ε₀ is 33.4, and 1/ε∞ − 1/ε₀, as a mean over directions, is 0.0749. The longitudinal polar modes that screen most lie between 17 and 43 meV.", "Electrons, at a point near k = (0, 0, 0.58): the conductivity mass is 0.53, and α uses ⟨√m⟩² = 0.51. Summed over the polar modes, α is 1.15, and with a mean phonon of 31 meV the length √(ħ/2mω) is 15.5 Å. The polaron is bound by 36.2 meV, and its mass is 0.65.", "Holes, at a point near k = (0.27, 0.4, 0.47): the conductivity mass is 1.2, and α uses ⟨√m⟩² = 0.95. Summed over the polar modes, α is 1.57, and with a mean phonon of 31 meV the length √(ħ/2mω) is 11.4 Å. The polaron is bound by 49.6 meV, and its mass is 1.8. With the band's anisotropy, the coupling adds to the polaron's mass, to first order, as α = 2.03 would in a round band. By direction and band, the masses run from about 0.43 to 13 or more, so one mass stands for them only roughly. The conductivity mass and the polaron's mass are unsure, since they depend on how the band is interpolated and averaged between the calculated directions. None of these numbers for the holes counts as a value, since in some directions their band turns back short of the energy at which its mass is fitted, so that the fitted masses jump from one direction to the next, and since in r²SCAN+rVV10 another valley, or a flat stretch of the band, lies within 0.05 eV of their edge, and the model leaves that out.", "Each band within 0.12 eV of an edge is calculated out to 0.4 Å⁻¹ from it, and interpolated smoothly between the calculated directions. The conductivity mass is from the carriers' mean squared speed in those bands, by Boltzmann's weights. Their kT is set to two fifths of the phonons' energy, so that a parabolic band's current would be carried at that energy.", "For the coupling and the range of masses, a band is taken as a parabola in each direction, which understates α and the polaron's mass where it flattens further out. Where it doesn't reach the phonons' energy, the parabola is fitted where it comes nearest to that, and is rough. In the coupling, a split-off band counts by its Boltzmann factor at 300 K, or is left out if it's over 0.04 eV away and flat in some direction. A polaron's mass is the conductivity mass times the factor that Feynman's whole solution gives for the ellipsoid that best fits its band."]}, "run_times": {"this_property": ["r²SCAN+rVV10 finite-difference Γ-point phonons with their ground state (20 atoms, 32 k-points): 8 s on one H100 GPU.", "r²SCAN DFPT permittivity and Born charges with their ground state (20 atoms, 32 k-points, further k-points of its own for the field's response): 47 s on 16 vCPUs (AMD EPYC).", "r²SCAN+rVV10 single point with band energies, 4 runs (20 atoms, 3×3×3 k-mesh): from 6 s (bands at 7 k-points) to 47 s (bands at 393 k-points) on 16 vCPUs (AMD EPYC), summing to 91 s.", "r²SCAN+rVV10 single point with band energies (20 atoms, 3×3×3 k-mesh, bands at 1 k-point): 13 s on 4 vCPUs (AMD EPYC).", "Together these used 38 vCPU-minutes and 8 s of an H100."]}}